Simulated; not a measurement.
{"formula": "MgBeSi2P4", "space_group": "I-4", "property": "point defect", "of": {"defect": "Si on Be's site"}, "method": {"name": "r²SCAN supercell at one k-point, searched from several starting structures in PBEsol, corrected for its size, and set against HSE06's band edges", "program": "VASP 6.6.1, with our DFT code for the band edges and the permittivity, and pydefect 0.10.1 for the correction", "known_error": "This sort of defect wasn't checked systematically, but donors' levels deeper than 0.1 eV were 0.4 eV from measured ones on average, and anion vacancies' 0.6 eV; formation energies were 0.5 eV off for Schottky and Frenkel pairs, nearly all in halides, and a like calculation of neutral oxygen vacancies was 0.8 eV off."}, "notes": ["Charges from +2 to 0 were calculated, in a supercell of 48 atoms whose images lie 10.0 Å apart. There, at one mean-value k-point, away from Γ, VASP relaxed seven defect structures with PBEsol, and then, with r²SCAN, the best at each charge that the defect held. A relaxation stops, often at its first step in the second functional, once it is predicted to gain under 4 meV more in the first or 8 meV in the second, and that gain is counted. One that runs out of steps may have up to 50 meV left. The size correction (after Kumagai and Oba) uses a static permittivity of 10.1 to 10.4 by axis.", "Only the nearest neighbours are listed, so longer bonds may be left out.", "The remaining notes are on the crystal's structure and ground state.", "The gap in r²SCAN is typically 20 to 30% too narrow, by our tests."], "caution": "Some of these results are doubtful; see the notes after them.", "values": {"host_band_gap_eV": 1.98, "stable_charges": [2, 1, 0], "further_charges_may_be_stable": true, "transition_levels": [{"charges": "+2/+1", "above_valence_band_eV": 1.37, "below_conduction_band_eV": 0.61}, {"charges": "+1/0", "above_valence_band_eV": 1.84, "below_conduction_band_eV": 0.14}], "formation_energy_with_fermi_level_at_valence_band_top_eV": {"+2": -1.79, "+1": -0.42, "0": 1.42}, "formation_energy_with_fermi_level_in_mid_gap_eV": 0.19, "growth_for_these_energies": {"favours_the_defect": "most", "chemical_potentials_from_elements_at_0_K_eV": {"Si": 0.0, "Be": -1.09}, "in_equilibrium_with": ["the phases into which the crystal would decompose, in its place", "solid BeSiP₂ from the Materials Project", "solid SiP from the Materials Project"]}, "opposite_growth": {"chemical_potentials_from_elements_at_0_K_eV": {"Si": -0.48, "Be": -0.95}, "in_equilibrium_with": ["the phases into which the crystal would decompose, in its place", "solid BeSiP₂ from the Materials Project", "solid MgSiP₂ from the Materials Project", "solid Mg₃P₂ from the Materials Project", "solid MgP₄ from the Materials Project"], "adds_to_formation_energy_eV": 0.62}, "unpaired_electrons": {"+2": 0, "+1": 1, "0": 0}, "capture_of_a_carrier": {"charge_before": 1, "captures": "hole", "zero_phonon_line_eV": 1.37, "relaxation_energy_eV": 0.29, "mean_phonon_energy_meV": 41, "huang_rhys_factor": 7.1, "classical_barrier_to_nonradiative_capture_eV": 0.98, "emission_peak_if_radiative_eV": 1.08, "emission_width_at_300_K_eV": 0.32}}, "structure": {"cell": {"a": 5.368, "c": 10.417}, "sites": [["Mg", "2a", 0, 0, 0], ["Be", "2c", 0, 0.5, 0.25], ["Si", "2b", 0, 0, 0.5], ["Si", "2d", 0, 0.5, 0.75], ["P", "8g", 0.2288, 0.2354, 0.3657]], "relaxed_in": "r²SCAN", "starting_structure": "a calculated one from the Open Quantum Materials Database"}, "ground_state": {"method": "r²SCAN", "program": "our DFT code", "energy_above_hull_meV_per_atom": 54, "magnetic_order": "none"}, "notes_on_the_results": {"notes": ["Aligned by the mean electrostatic potential, HSE06's valence-band top lies 0.33 eV below r²SCAN's, and its conduction-band bottom 0.07 eV above r²SCAN's, whose gap is 1.58 eV with the supercell's settings. Unless it is said below, a deep level stays put while those edges move, so its depth changes by that edge's shift.", "At a charge of +2, it has 4 P at 2.29 Å, where Be had 4 P at 2.23 Å. At a charge of +1, with one unpaired electron and 72% of the atoms' spin on three Si and two P, it has 4 P at 2.28 to 2.31 Å, where Be had 4 P at 2.23 Å. At a charge of 0, it has 4 P at 2.28 to 2.34 Å, where Be had 4 P at 2.23 Å.", "These energies put the crystal 54 meV per atom above its competing phases of other formulas, so it is taken as level with them, which narrows the chemical potentials' range or fixes them.", "At a charge of +1 the defect can capture a hole from the valence-band top, which frees 1.37 eV. The atoms then move, by 1.7 amu^½ Å in mass-weighted distance, and give 0.29 eV to phonons, so the emission peaks at 1.08 eV. Of that relaxation, 0.05 eV is the correction for the cell's size, mostly for the ions' polarisation beyond it. The motion and its forces are only those within the cell. By the forces that set off that motion, the phonons' mean energy is 41 meV, and so the Huang–Rhys factor is 7.1. That makes the band 0.26 eV wide at half its height in the cold, and 0.32 eV at 300 K. The two states' parabolas cross 0.98 eV up, which is the classical barrier to capture without light. Any error in HSE06's gap passes into these energies. Stiff modes rule the phonons' mean energy, so the Huang–Rhys factor is a lower bound. In our tests in GaN, this method's emission peaks were 0.15 to 0.9 eV too low.", "No run was made at a negative charge, since the search stops where PBEsol shows no level of the defect's own for more electrons, so such a state isn't ruled out.", "With the Fermi level less than 0.89 eV above the valence-band top its energy is below zero, so it would form until it had pushed the Fermi level back. No growth is in equilibrium with so unstable a crystal. Its own atoms' chemical potentials are on average 0.05 eV higher than those that are used, and one element's may be many times that, which would shift the formation energies, but not the levels."]}, "run_times": {"this_property": ["Our DFT code, r²SCAN single point (8 atoms, 75 k-points): 4 s on 4 vCPUs (Intel Xeon 6975P-C).", "Our DFT code, HSE06 single point with band energies (8 atoms, 75 k-points, bands at 4 k-points): 44 s on 16 vCPUs (Intel Xeon).", "Our DFT code, r²SCAN single point with band energies (8 atoms, 128 k-points, bands at 4 k-points): 4 s on 4 vCPUs (AMD EPYC 9R45).", "Our DFT code, r²SCAN DFPT Γ-point phonons, permittivity and Born charges with their ground state (8 atoms, 5×5×5 k-mesh, further k-points of its own for the field's response): 52 s on 4 vCPUs (Intel Xeon 6975P-C).", "pydefect, finite-size charge corrections, 8 runs: 2 to 3 s each on 4 vCPUs (AMD EPYC), summing to 18 s.", "Its runs, timed or not, include those on the perfect crystal, and any on an element, but not those behind its hull of competing phases."]}}